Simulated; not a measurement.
{"formula": "Pb2ScInBr8", "space_group": "P2/m", "property": "band gap", "method": {"name": "HSE06, without phonons or spin–orbit coupling, but for the values that name the coupling", "program": "dft", "known_error": "In our tests on ten halides of Tl or Pb, HSE06 without spin–orbit coupling missed the measured gap by 0.3 eV on average, either way."}, "notes": ["HSE06's band edges were sought on its k-mesh, at points where the ground state's bands lie at or near their edges, and where its own levels pointed to a narrower gap. So a place that symmetry doesn't fix is usually taken from those bands, and is only rough.", "The change that spin–orbit coupling makes to the gap is from HSE06 made self-consistent with it.", "In our tests on five halides of Tl or Pb, HSE06's gap with the coupling was 0.4 to 1.0 eV narrower than the measured one.", "Coordinates of k are in the reciprocal axes of the conventional cell."], "values": {"band_gap_eV": 2.24, "gap_type": "indirect", "valence_top_at": "near k = (0.19, 0.5, −0.19)", "conduction_bottom_at": "zone-boundary point k = (0.5, 0.5, −0.5)", "least_direct_gap_eV": 2.31, "least_direct_gap_at": "zone-boundary point k = (0.5, 0.5, 0)", "band_gap_with_spin_orbit_eV": 1.87, "least_direct_gap_with_spin_orbit_eV": 2.08}, "structure": {"cell": {"a": 6.596, "b": 8.926, "c": 7.007, "beta": 91.2}, "sites": [["Pb", "2i", 0, 0.2452, 0], ["Sc", "1g", 0.5, 0, 0.5], ["In", "1h", 0.5, 0.5, 0.5], ["Br", "2m", 0.2825, 0, 0.8204], ["Br", "2n", 0.2426, 0.5, 0.8698], ["Br", "4o", 0.2579, 0.2112, 0.3603]], "relaxed_in": "r²SCAN+rVV10", "starting_structure": "a calculated one from the Alexandria database"}, "ground_state": {"method": "r²SCAN+rVV10", "program": "dft", "energy_above_hull_meV_per_atom": 73, "band_gap_eV": 1.58, "band_gap_with_spin_orbit_eV": 1.38, "magnetic_order": "none"}, "run_times": {"this_property": ["HSE06 single point with band energies, 2 runs (12 atoms): 13 s (12 k-points, bands at 4 k-points) and 14 s (24 k-points, bands at 6 k-points) on 16 vCPUs (Intel Xeon).", "HSE06+SOC single point with band energies (12 atoms, 12 k-points, bands at 4 k-points): 89 s on 16 vCPUs (Intel Xeon).", "Together these used 31 vCPU-minutes."]}}